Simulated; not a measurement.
{"formula": "Li2PuGeSe4", "space_group": "P2/m", "property": "relaxed structure and formation energy", "method": {"name": "r²SCAN", "program": "dft", "known_error": "On compounds of Pa to Cm in our tests, with or without rVV10, it missed over 50 measured formation enthalpies by 0.07 to 0.08 eV per atom and 147 volumes by 2.2% on average."}, "notes": ["A learned potential took the relaxation's first steps, and DFT finished it. No distortion of lower symmetry was looked for, except any that an order of spins or orbitals brings, so the crystal may be unstable against one.", "The values with spin–orbit coupling rest on a further run, with no atom moved and the spins started along c. All the others leave it out. With Pa to Cm we haven't tested the coupling's effect on the formation energy against measurement, and it can differ much between functionals and between programs.", "The hull is built from a list of measured and predicted phases of these elements, in the same method. Most of those were relaxed by a learned potential and then loosely by DFT, which in a few left the potential's cell as it was.", "In our tests the cohesive energies of Th to Cm missed by up to 1 eV per atom.", "The density takes Pu's mass number as 244.", "A label such as Li1 counts that element's sites, in the structure's order.", "Our list of phases has no other structure of this formula, so none was compared.", "A partly filled 5f shell has several states in r²SCAN, and a calculation can end in one that is up to 0.1 eV per atom above the lowest, with another gap and another ranking of the magnetic orders.", "The moments on plutonium are the spins alone, without the orbital moment, which opposes the spin and is usually as large or larger. The real moments on plutonium, and their order, may be quite different, or they may vanish. With five 5f electrons plutonium's real moment is about 1 μB at most, and with six it is zero, so a larger spin here doesn't mean a larger real moment.", "Plutonium has no stable isotope, so this crystal is radioactive.", "Its gap is called direct or indirect in the zone of the magnetic cell, which is 4 times as large as the crystal's primitive cell and folds its bands. r²SCAN puts the filled 5f levels of plutonium too high and the empty ones too low, so the real gap may be much wider than r²SCAN's.", "r²SCAN can choose the wrong magnetic order, or give one to a crystal that really has none."], "caution": "Some of these results are doubtful; see the notes after them.", "structure": {"cell": {"a": 6.767, "b": 4.056, "c": 7.016, "beta": 109.88}, "sites": [["Li", "1a", 0, 0, 0], ["Li", "1f", 0, 0.5, 0.5], ["Pu", "1e", 0.5, 0.5, 0], ["Ge", "1g", 0.5, 0, 0.5], ["Se", "2m", 0.2494, 0, 0.7452], ["Se", "2n", 0.2562, 0.5, 0.2512]], "relaxed_in": "r²SCAN", "before_relaxation": {"source": "a calculated one from the Alexandria database", "space_group": "P2/m", "cell": {"a": 6.748, "b": 4.043, "c": 7.052, "beta": 110.02}, "sites": [["Li", "1a", 0, 0, 0], ["Li", "1f", 0, 0.5, 0.5], ["Pu", "1e", 0.5, 0.5, 0], ["Ge", "1g", 0.5, 0, 0.5], ["Se", "2m", 0.2487, 0, 0.746], ["Se", "2n", 0.2531, 0.5, 0.2495]]}}, "values": {"formation_energy_eV_per_atom": -1.17, "energy_above_hull_meV_per_atom": 91, "cohesive_energy_eV_per_atom": 3.72, "band_gap_eV": 0.15, "gap_is_direct": false, "least_direct_gap_eV": 0.18, "density_g_per_cm3": 5.93, "volume_Å3_per_atom": 22.64, "magnetic_order": "antiferromagnetic", "kind_of_order_is_decided_in_this_method": true, "net_moment_μB_per_formula_unit": 0.0, "formation_energy_with_spin_orbit_eV_per_atom": -1.175, "band_gap_with_spin_orbit_eV": 0.14, "dimensions_of_bonding": 3, "is_polar": false, "nearest_neighbours_Å": {"Pu–Se": 2.79, "Ge–Se": 2.8, "Li–Se": 2.82}, "neighbours": {"Li1": "6 Se at 2.85 Å [LiSe₆ octahedron]", "Li2": "6 Se (4 at 2.82 and 2 at 2.85 Å) [LiSe₆ octahedron]", "Pu": "6 Se (2 at 2.79 and 4 at 2.85 Å) [PuSe₆ octahedron]", "Ge": "6 Se (2 at 2.80 and 4 at 2.81 Å) [GeSe₆ octahedron]", "Se1": "1 Ge at 2.80 Å, 3 Li (2 at 2.82 and 1 at 2.85 Å) and 2 Pu at 2.85 Å", "Se2": "1 Pu at 2.79 Å, 2 Ge at 2.81 Å and 3 Li at 2.85 Å"}, "shortest_distances_of_other_pairs_Å": {"Li–Pu": 3.94, "Li–Ge": 3.94}, "lowest_mixture_of_other_formulas": [{"formula": "Li4GeSe4", "space_group": "P4_2/nmc", "share_of_atoms": 0.422, "formation_energy_eV_per_atom": -1.101, "structure_is_by_analogy": true}, {"formula": "Pu2Se3", "space_group": "Pnma", "share_of_atoms": 0.312, "formation_energy_eV_per_atom": -1.955, "structure_is_from": "the Materials Project"}, {"formula": "LiGeSe2", "space_group": "P-1", "share_of_atoms": 0.25, "formation_energy_eV_per_atom": -0.742}, {"formula": "Ge", "share_of_atoms": 0.016}], "energy_above_that_mixture_meV_per_atom": 91}, "notes_on_the_results": {"notes": ["Through its 6 Se, Li1 shares edges with 6 Li, 4 Pu and 2 Ge, and corners with 6 Ge. Through its 6 Se, Li2 shares edges with 6 Li, 2 Pu and 4 Ge, and corners with 6 Pu. Through its 6 Se, Pu shares edges with 6 Li, 2 Pu and 4 Ge, and corners with 6 Li. Through its 6 Se, Ge shares edges with 6 Li, 4 Pu and 2 Ge, and corners with 6 Li.", "The formation energy is relative to bcc Li, distorted δ-Pu (not its usual form, antiferromagnetic in r²SCAN, unlike the real metal), diamond Ge and trigonal Se.", "Spin–orbit coupling changes the gap by at most a third, and on average narrows the direct gaps by under a third of the least one, so the bands are taken not to be inverted by it. Its band edges weren't searched for again with spin–orbit coupling, so its gap with that may be too wide."]}, "run_times": {"relaxation_and_ground_state": ["The learned potential PET-OMat, first guess at the structure, which DFT may not use (8 atoms): 8 s on 4 vCPUs (AMD EPYC).", "r²SCAN single point (8 atoms, 54 k-points, spin-polarised): 23 s on 4 vCPUs (AMD EPYC).", "r²SCAN single point, 21 runs (spin-polarised): from 19 s (8 atoms, 300 k-points, light settings) to 9.6 min (16 atoms, 144 k-points, light settings) on 16 vCPUs, summing to 34 min.", "r²SCAN relaxation, 4 runs (spin-polarised): from 1.7 min (16 atoms, 60 k-points, 5 steps) to 3.8 min (32 atoms, 30 k-points, 5 steps) on 16 vCPUs, summing to 12 min.", "r²SCAN single point with band energies, 4 runs (32 atoms, spin-polarised): from 3.6 min (18 k-points, bands at 13 k-points) to 5.3 min (96 k-points, bands at 77 k-points) on 16 vCPUs (Intel Xeon), summing to 18 min.", "r²SCAN+SOC single point with band energies (32 atoms, 18 k-points, bands at 13 k-points): 20 min on 16 vCPUs (Intel Xeon).", "Together these used 22 vCPU-hours."]}}